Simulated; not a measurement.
{"formula": "C28H22CuN8O6", "space_group": "P-1", "property": "effective masses", "method": {"name": "r²SCAN+rVV10 without spin–orbit coupling or phonons, as the bare bands' conductivity masses, averaged over each edge's carriers at 300 K", "program": "The DFT code and BoltzTraP2 26.3.1", "known_error": "We have no test on magnets or on bands as narrow as its electrons' and holes', whose masses depend strongly on the functional, and whose real carriers often hop as small polarons."}, "notes": ["A carrier's mass is the harmonic mean over directions.", "The distance to the next band is the least at one k-point, among the states within 0.1 eV of the edge.", "A density-of-states mass is that of one band with both spins which would hold as many carriers.", "The moments are held in their order, which a real crystal may have lost at 300 K. Another order, even of nearly the same energy, can halve or double a heavy mass.", "Values are capped at 50 mₑ. A heavier mass is only rough, and the interpolation's noise can make it far too light.", "Coordinates of k are in the reciprocal axes of the conventional cell.", "The remaining notes are on the crystal's structure and ground state.", "r²SCAN binds monovalent Cu in oxides too weakly against divalent Cu and the metal, by about 0.1 eV for each Cu atom in our test against measurement. So it makes Cu₂O unstable against CuO and Cu, though the real one is stable.", "Without a U, the gap in r²SCAN+rVV10 of a compound with moments on an open d shell can be several times too narrow.", "r²SCAN+rVV10 can choose the wrong magnetic order, or give one to a crystal that really has none."], "caution": "Some of these results are doubtful; see the notes after them.", "values": {"electron_mass_mₑ": "over 50", "electron_masses_by_direction_mₑ": {"at 15° from a": "over 50", "at 12° from the normal to the ab plane": "over 50", "at 7° from b": "over 50"}, "electron_density_of_states_mass_mₑ": 15, "effective_density_of_conduction_states_at_300_K_per_cm3": 1.5e+21, "conduction_bottom_at": "zone-boundary point k = (0, 0.5, −0.5)", "distance_to_the_next_conduction_band_of_its_spin_eV": 1.24, "distance_to_the_conduction_bottom_of_the_other_spin_eV": 1.23, "hole_mass_mₑ": 33, "hole_masses_by_direction_mₑ": {"at 23° from [11−1]": 16, "at 13° from [111]": "over 50", "at 23° from [1−10]": "over 50"}, "hole_density_of_states_mass_mₑ": 7.2, "effective_density_of_valence_states_at_300_K_per_cm3": 4.8e+20, "valence_top_at": "Γ", "distance_to_the_next_valence_band_of_its_spin_eV": 0.04, "distance_to_the_valence_top_of_the_other_spin_eV": 0.07}, "structure": {"cell": {"a": 6.569, "b": 8.713, "c": 10.794, "alpha": 99.99, "beta": 97.33, "gamma": 93.04}, "sites": [["Cu", "1a", 0, 0, 0], ["C", "2i", 0.0975, 0.6912, 0.3893], ["C", "2i", 0.1077, 0.1552, 0.2631], ["C", "2i", 0.1187, 0.2959, 0.4821], ["C", "2i", 0.22, 0.2475, 0.3709], ["C", "2i", 0.2324, 0.2099, 0.8869], ["C", "2i", 0.2727, 0.7146, 0.3234], ["C", "2i", 0.3151, 0.5996, 0.2248], ["C", "2i", 0.3874, 0.152, 0.1538], ["C", "2i", 0.395, 0.237, 0.8068], ["C", "2i", 0.4026, 0.852, 0.3593], ["C", "2i", 0.4252, 0.2937, 0.3669], ["C", "2i", 0.4329, 0.1236, 0.7054], ["C", "2i", 0.481, 0.6233, 0.1619], ["C", "2i", 0.5089, 0.244, 0.2569], ["O", "2i", 0.1374, 0.6179, 0.8941], ["O", "2i", 0.1612, 0.3232, 0.9506], ["O", "2i", 0.1828, 0.0665, 0.8897], ["N", "2i", 0.0548, 0.4234, 0.653], ["N", "2i", 0.0609, 0.7743, 0.4986], ["N", "2i", 0.1884, 0.1096, 0.156], ["N", "2i", 0.1946, 0.4172, 0.5723], ["H", "2i", 0.0518, 0.8819, 0.7377], ["H", "2i", 0.034, 0.6581, 0.9465], ["H", "2i", 0.0759, 0.5045, 0.7364], ["H", "2i", 0.1688, 0.5207, 0.9243], ["H", "2i", 0.2195, 0.491, 0.1969], ["H", "2i", 0.333, 0.0169, 0.6772], ["H", "2i", 0.333, 0.7232, 0.7512], ["H", "2i", 0.3691, 0.9396, 0.4367], ["H", "2i", 0.4495, 0.1113, 0.0669], ["H", "2i", 0.4865, 0.4678, 0.9127], ["H", "2i", 0.5174, 0.3676, 0.4476]], "relaxed_in": "r²SCAN+rVV10", "starting_structure": "a measured one from the Crystallography Open Database"}, "ground_state": {"method": "r²SCAN+rVV10", "program": "dft", "energy_above_hull_meV_per_atom": 209, "magnetic_order": "ferromagnetic", "kind_of_order_is_decided_in_this_method": false}, "notes_on_the_results": {"notes": ["Electrons, whose edge lies at the zone-boundary point k = (0, 0.5, −0.5): 1300 mₑ at 15° from a, 3600 at 12° from the normal to the ab plane and 14000 at 7° from b, with a harmonic mean of 2700. Their density-of-states mass, that of one band with both spins which would hold as many carriers as all their valleys do, is 15.1 mₑ. At the edge's own wavevector, the next band of its spin lies 1.32 eV higher. Among the states within 0.1 eV of the edge, that vertical distance falls to about 1.24 eV. The other spin's edge lies about 1.23 eV higher.", "Holes, whose edge lies at Γ: 15.6 mₑ at 23° from [11−1], 68 at 13° from [111] and 85 at 23° from [1−10], with a harmonic mean of 33.1. Their density-of-states mass, that of one band with both spins which would hold as many carriers as all their valleys do, is 7.18 mₑ. At the edge's own wavevector, the next band of its spin lies 0.12 eV lower. Among the states within 0.1 eV of the edge, that vertical distance falls to about 0.04 eV. The other spin's edge lies about 0.07 eV lower.", "HSE06 puts the conduction bottom at Γ, so the electrons' masses may differ from these.", "The gap of these bands, 1.76 eV, is well under HSE06's, 3.22, but HSE06 can overstate the gaps of such compounds, so either may be the nearer.", "The remaining notes are on the crystal's structure and ground state.", "Its volume ends 8% smaller than in the measured structure from which it began. The calculation leaves out thermal and zero-point expansion.", "The magnetic order is undecided, since the lowest states are too close to rank with confidence."]}, "run_times": {"this_property": ["r²SCAN+rVV10 single point with band energies, 5 runs (65 atoms, 96 k-points, spin-polarised): from 71 s (bands at 1 k-point) to 2.7 min (bands at 320 k-points) on 16 vCPUs (AMD EPYC), summing to 10 min.", "BoltzTraP2, band interpolation and Boltzmann transport (65 atoms, 6 bands, 154 irreducible k-points): 3 s on 4 vCPUs (Intel Xeon).", "Together these used 2.8 vCPU-hours."]}}